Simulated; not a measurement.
{"formula": "Ta2Co3Ga", "space_group": "P6_3/mmc", "property": "optical response and colour of a metal", "method": {"name": "r²SCAN", "program": "dft", "known_error": "In our tests on 21 metals, its reflectance near 633 nm missed the measured one by 4 percentage points in the median, but by 19 to 28 in copper, TiN and AuAl₂, and in an earlier test by 38 in VN."}, "notes": ["The spectrum is that of independent particles, without local fields or spin–orbit coupling. The free electrons' damping isn't calculated, but taken as 0.1 eV. The transitions between bands are smeared by 0.1 eV, and their lifetimes, which would smooth peaks and dips, are left out.", "A reflectance is a flat surface's at normal incidence, and the colour is that of its mirror reflection in daylight. They and ε are means over polarisations. The film is free-standing and has that mean ε, and the sunlight is AM1.5G. The sphere is far smaller than the wavelength, and a value for a range is a mean over photon energy.", "These are the figures of the magnetic order that is given, and can change much with that order. The plasma energy and colour can be far off if the moments are false.", "The lowest plasmon is taken as the first energy at which ε₁ rises through zero with an ε₂ under 2, or under 5 if that zero is sharp. The strongest peak of energy loss can lie far higher. Over 8 eV ε₁ often grazes zero, so the plasmon can be many eV wide, and another zero could have counted. Its energy hasn't been tested against measurement.", "The remaining notes are on the crystal's structure and ground state.", "r²SCAN puts the magnetic metals Cr, Fe and Co too low in energy beside many of their compounds, so one that has been made can seem unstable, most of all where that element is among its competing phases.", "r²SCAN can give a metal moments that are too large, or that the real one lacks, and can choose the wrong order."], "structure": {"cell": {"a": 4.825, "c": 8.082}, "sites": [["Ta", "4f", "1/3", "2/3", 0.0695], ["Co", "6h", 0.827, 0.654, 0.25], ["Ga", "2a", 0, 0, 0]], "relaxed_in": "r²SCAN", "starting_structure": "a calculated one from the Materials Project"}, "values": {"unscreened_plasma_energy_of_free_electrons_eV": 2.94, "least_unscreened_plasma_energy_over_polarisations_eV": 2.41, "polarisation_of_plasmon_and_onset": "along c", "lowest_plasmon_eV": 19.45, "interband_onset_eV": null, "reflectance_percent": {"450 nm": 55, "550 nm": 54, "633 nm": 57, "650 nm": 58}, "permittivity_at_633_nm": {"ε1": -0.43, "ε2": 24}, "interband_ε2": {"0.5 eV": 80, "0.75 eV": 52, "1 eV": 35, "1.25 eV": 42, "1.5 eV": 34, "2 eV": 23, "3 eV": 16, "5 eV": 9.4}, "plasmonic_quality_−ε1/ε2_at_633_nm": 0.02, "colour_CIELAB": {"L*": 79, "a*": 2, "b*": 0, "C*": 2}, "sunlight_absorbed_by_an_opaque_piece_percent": 40, "daylight_through_a_10_nm_film_percent": 20, "width_of_hyperbolic_range_eV": 0.0, "absorption_of_a_small_sphere_in_water_um2_per_um3": {"400 to 700 nm": 13, "700 to 1350 nm": 3.9}, "mean_interband_ε2_from_800_to_2500_nm": 46}, "ground_state": {"method": "r²SCAN", "program": "dft", "energy_above_hull_meV_per_atom": 103, "magnetic_order": "ferromagnetic"}, "notes_on_the_results": {"notes": ["The free electrons' plasma energy is 2.94 eV (2.4 across c and 3.8 along c). The plasmon is given for light polarised along c, where the crystal conducts best. That polarisation's ε₁ first rises through zero at 2.20 eV, but with an ε₂ of 18 that is too damped to count as a plasmon. The lowest zero that is sharp, or has little loss, is the plasmon at 19.45 eV.", "For light polarised along c, the ε₂ of the transitions between bands is already over 1 at 0.3 eV, the lowest energy that is looked at, so no onset is given. A clear window, in which it stays under 1 just above the plasmon, is looked for only where the plasmon lies under 5 eV.", "At 633 nm, by axis, ε is 1.0 + 26i across c and −3.4 + 20i along c.", "The absorption of a small sphere of it in water has no strong, clear peak between 0.5 and 5 eV, but rises to 55 μm² per μm³ by 5 eV. The sphere's plasmon needs ε₁ near −3.5 and a small ε₂.", "From 0.84 eV to 1.66 eV, ε₁ is negative for one polarisation and positive for another, and that is the widest of several such stretches. But to count as hyperbolic it has to be larger in size than ε₂ in both, and no such range is 0.05 eV wide. Within that stretch it comes nearest at 0.92 eV, where ε is 6.5 + 35i across c and −7.6 + 43i along c."]}, "run_times": {"this_property": ["r²SCAN single point with independent-particle optics (12 atoms, 600 k-points, 201 bands, k·p interpolation between the k-points, spin-polarised): 85 s on 16 vCPUs (AMD EPYC)."]}}